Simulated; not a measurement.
{"formula": "KAgMnCl4", "space_group": "P2_1/m", "property": "Bader charges", "method": {"name": "r²SCAN+U+rVV10 (U = 1.7 eV on Mn), with Bader's analysis of the density", "program": "our DFT code", "known_error": "In our tests on over 100 crystals, our DFT code's and VASP's mean charges of an element differed by 0.01 e in the median, and by about 0.3 e at most, in perchlorates, where our DFT code's match a calculation with all the electrons."}, "notes": ["Sites are numbered by element in the order of the structure's list, and are given only where an element's atoms differ by 0.05 e or more.", "A Bader charge is not an oxidation state: in a salt it's usually smaller, and in an alloy it also counts how the atoms share the space.", "Our own script averages the atoms' charges, and gives any maximum of the density on a bond between two like atoms of a non-metal or metalloid to those atoms.", "The remaining notes are on the crystal's structure and ground state.", "In our tests on five chlorides and bromides, the gap in r²SCAN with a U was up to 1.5 eV too narrow.", "r²SCAN+U+rVV10 can choose the wrong magnetic order, or give one to a crystal that really has none."], "values": {"mean_charges_e": {"K": 0.88, "Ag": 0.6, "Mn": 1.39, "Cl": -0.71}, "charges_of_unlike_sites_e": {"Cl1": -0.69, "Cl2": -0.77, "Cl3": -0.7}, "mean_basin_volumes_Å3": {"K": 21.4, "Ag": 20.5, "Mn": 12.9, "Cl": 31.0}}, "structure": {"cell": {"a": 6.368, "b": 6.907, "c": 8.39, "beta": 104.48}, "sites": [["K", "2e", 0.2274, 0.25, 0.0503], ["Ag", "2e", 0.1937, 0.25, 0.54], ["Mn", "2e", 0.7607, 0.25, 0.6669], ["Cl", "2e", 0.5145, 0.25, 0.4075], ["Cl", "2e", 0.6199, 0.25, 0.8984], ["Cl", "4f", 0.0287, -0.002, 0.7212]], "relaxed_in": "r²SCAN+U+rVV10 (U = 1.7 eV on Mn)", "starting_structure": "a calculated one from the Alexandria database"}, "ground_state": {"method": "r²SCAN+U+rVV10", "program": "our DFT code", "energy_above_hull_meV_per_atom": 81, "magnetic_order": "antiferromagnetic"}, "run_times": {"this_property": ["Our DFT code, r²SCAN+U+rVV10 single point with Bader charges (14 atoms, 120 k-points, spin-polarised): 78 s on 16 vCPUs (Intel Xeon)."]}}